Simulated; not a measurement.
{"formula": "Nb2MnFe3", "space_group": "P6_3/mmc", "property": "magnetic ground state among collinear orders", "method": {"name": "r²SCAN", "program": "dft", "known_error": "On metals of V to Ni other than oxides and halides in our tests, it told rightly whether a magnet has a net moment or is an antiferromagnet in 82 of 96, made strong magnets' net moments 14% too large on average, and gave moments to 13 of 22 that have no magnetic order. Its competing phases and elements may have used any of our builds. Put on one zero, their energies agreed within 0.13 meV per atom in nine of ten, but about one magnetic run in fifty ended in another state."}, "notes": ["The moments are spins alone, and a site's is that within a sphere whose radius is about 0.4 of its atom's shortest bond.", "The polarisation is averaged over about 0.1 eV.", "Moments that are too large can reverse the polarisation's sign, as they do in iron.", "r²SCAN puts the magnetic metals Cr, Fe and Co too low in energy beside many of their compounds, so one that has been made can seem unstable, most of all where that element is among its competing phases.", "In our tests r²SCAN made most magnetic metals' net moments too large, a few by over half. A weak moment can be several times too large, and even a large one may not be real."], "caution": "Some of these results are doubtful; see the notes after them.", "values": {"magnetic_order": "ferrimagnetic", "kind_of_order_is_decided_in_this_method": true, "net_moment_μB_per_formula_unit": 2.13, "magnetisation_T": 0.3, "site_moments_μB": {"Nb": [-0.24, -0.37], "Mn": 2.79, "Fe": [2.5, -2.36]}, "spin_polarisation_at_fermi_level_percent": 5, "list_of_orders": [{"order": "the ground state's order (spins opposed in none of the Fe–Fe pairs at 2.40 Å, none at 2.47 Å, half of the Fe–Mn pairs at 2.48 Å, none of the Mn–Mn pairs at 4.05 Å and all of the Fe–Fe pairs at 4.30 Å)", "energy_meV_per_magnetic_atom": -42}, {"order": "spins opposed in none of the Fe–Fe pairs at 2.40 Å, none at 2.47 Å, half of the Fe–Mn pairs at 2.48 Å, all of the Mn–Mn pairs at 4.05 Å and all of the Fe–Fe pairs at 4.30 Å", "energy_meV_per_magnetic_atom": -26}, {"order": "parallel spins", "energy_meV_per_magnetic_atom": 0}, {"order": "Fe opposed to Mn (spins opposed in none of the Fe–Fe pairs at 2.40 Å, none at 2.47 Å, all of the Fe–Mn pairs at 2.48 Å, none of the Mn–Mn pairs at 4.05 Å and none of the Fe–Fe pairs at 4.30 Å)", "energy_meV_per_magnetic_atom": 53}]}, "structure": {"cell": {"a": 4.862, "c": 8.062}, "sites": [["Nb", "4f", "1/3", "2/3", 0.0602], ["Mn", "2a", 0, 0, 0], ["Fe", "6h", 0.8302, 0.6604, 0.25]], "relaxed_in": "r²SCAN", "starting_structure": "a calculated one from the Open Quantum Materials Database"}, "ground_state": {"method": "r²SCAN", "program": "dft", "energy_above_hull_meV_per_atom": 36}, "notes_on_the_results": {"notes": ["By their coarse meshes of k-points, the list's energies can be several meV off.", "Spins are parallel out to 2.39 Å, and opposed in half of the Fe–Mn pairs at 2.47 Å and in none of the Fe–Fe pairs at 2.48 Å.", "This is the lowest state found from 27 collinear starts. The list's distances and energies, per Mn or Fe atom, are from rougher runs with fewer k-points, on the structure relaxed from parallel spins. With the two compared states relaxed and with the full k-points, this state lies 48 meV per Mn or Fe atom below parallel spins. The list leaves out further states, from +25 up.", "In its magnetic order, a distortion shifts atoms by up to 0.05 Å, which is averaged out in the structure that is given."]}}